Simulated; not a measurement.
{"formula": "C18H16IS8", "space_group": "P-1", "property": "electric field gradients and quadrupole couplings", "method": {"name": "r²SCAN+rVV10", "program": "dft", "known_error": "In our tests on 74 crystals, 83 quadrupole couplings of various elements lay typically 10% from the measured ones, and within 25% four times in five, though small ones can be far off."}, "notes": ["The gradients are for atoms at rest. Vzz is the tensor's principal value of largest size. A coupling is the size of eQVzz/h, for the isotope's tabulated quadrupole moment Q (Stone, IAEA, INDC(NDS)-0833, 2021). A site's number counts its element's sites in the structure's order.", "Spin–orbit coupling is left out, which can move the gradients at and beside I. In our tests it moved some heavy elements' by next to nothing, and Bi's in Bi₂Se₃ by over half.", "Our tests had no ²H. Where water or a CH₃, NH₃ or NH₄ group turns, a measured coupling is an average, and can be far smaller."], "caution": "Some of these results are doubtful; see the notes after them.", "values": {"sites": {"C1": {"Vzz_1e21_V_per_m2": 1.29, "asymmetry": 0.39}, "C2": {"Vzz_1e21_V_per_m2": -2.08, "asymmetry": 0.38}, "C3": {"Vzz_1e21_V_per_m2": 1.55, "asymmetry": 0.86}, "C4": {"Vzz_1e21_V_per_m2": -2.61, "asymmetry": 0.03}, "C5": {"Vzz_1e21_V_per_m2": 2.25, "asymmetry": 0.07}, "C6": {"Vzz_1e21_V_per_m2": -2.18, "asymmetry": 0.31}, "C7": {"Vzz_1e21_V_per_m2": -2.51, "asymmetry": 0.23}, "C8": {"Vzz_1e21_V_per_m2": 2.17, "asymmetry": 0.06}, "C9": {"Vzz_1e21_V_per_m2": 1.38, "asymmetry": 0.44}, "H1": {"Vzz_1e21_V_per_m2": 2.69, "asymmetry": 0.01, "isotope": "2H", "quadrupole_coupling_size_MHz": 0.186, "highest_NQR_line_MHz": 0.14}, "H2": {"Vzz_1e21_V_per_m2": 2.71, "asymmetry": 0.02, "isotope": "2H", "quadrupole_coupling_size_MHz": 0.187, "highest_NQR_line_MHz": 0.142}, "H3": {"Vzz_1e21_V_per_m2": 2.76, "asymmetry": 0.04, "isotope": "2H", "quadrupole_coupling_size_MHz": 0.191, "highest_NQR_line_MHz": 0.145}, "H4": {"Vzz_1e21_V_per_m2": 2.63, "asymmetry": 0.08, "isotope": "2H", "quadrupole_coupling_size_MHz": 0.182, "highest_NQR_line_MHz": 0.14}, "H5": {"Vzz_1e21_V_per_m2": 2.74, "asymmetry": 0.03, "isotope": "2H", "quadrupole_coupling_size_MHz": 0.189, "highest_NQR_line_MHz": 0.143}, "H6": {"Vzz_1e21_V_per_m2": 2.75, "asymmetry": 0.07, "isotope": "2H", "quadrupole_coupling_size_MHz": 0.19, "highest_NQR_line_MHz": 0.146}, "H7": {"Vzz_1e21_V_per_m2": 2.63, "asymmetry": 0.02, "isotope": "2H", "quadrupole_coupling_size_MHz": 0.182, "highest_NQR_line_MHz": 0.137}, "H8": {"Vzz_1e21_V_per_m2": 2.69, "asymmetry": 0.03, "isotope": "2H", "quadrupole_coupling_size_MHz": 0.186, "highest_NQR_line_MHz": 0.141}, "S1": {"Vzz_1e21_V_per_m2": 18.8, "asymmetry": 0.89, "isotope": "33S", "quadrupole_coupling_size_MHz": 31.6, "highest_NQR_line_MHz": 17.8}, "S2": {"Vzz_1e21_V_per_m2": 18.9, "asymmetry": 0.84, "isotope": "33S", "quadrupole_coupling_size_MHz": 31.8, "highest_NQR_line_MHz": 17.7}, "S3": {"Vzz_1e21_V_per_m2": 19.0, "asymmetry": 0.8, "isotope": "33S", "quadrupole_coupling_size_MHz": 31.9, "highest_NQR_line_MHz": 17.6}, "S4": {"Vzz_1e21_V_per_m2": 19.2, "asymmetry": 0.98, "isotope": "33S", "quadrupole_coupling_size_MHz": 32.3, "highest_NQR_line_MHz": 18.5}, "I": {"Vzz_1e21_V_per_m2": -3.48, "asymmetry": 0.8, "Vzz_axis": "along b", "isotope": "127I", "quadrupole_coupling_size_MHz": 57.8, "highest_NQR_line_MHz": 15.8}}}, "structure": {"cell": {"a": 6.308, "b": 7.231, "c": 12.479, "alpha": 76.57, "beta": 85.91, "gamma": 71.35}, "sites": [["C", "2i", 0.0727, 0.5635, 0.8093], ["C", "2i", 0.2115, 0.6199, 0.7128], ["C", "2i", 0.2439, 0.4827, 0.9059], ["C", "2i", 0.3557, 0.0891, 0.7541], ["C", "2i", 0.4011, 0.7289, 0.5322], ["C", "2i", 0.421, 0.5988, 0.7411], ["C", "2i", 0.4362, 0.9341, 0.2152], ["C", "2i", 0.448, 0.7996, 0.4243], ["C", "2i", 0.4622, 0.53, 0.8623], ["H", "2i", 0.0003, 0.4496, 0.7989], ["H", "2i", 0.0661, 0.3063, 0.1778], ["H", "2i", 0.1762, 0.5531, 0.9746], ["H", "2i", 0.2265, 0.0569, 0.8109], ["H", "2i", 0.2772, 0.3216, 0.9344], ["H", "2i", 0.3712, 0.9854, 0.1317], ["H", "2i", 0.3883, 0.6005, 0.1165], ["H", "2i", 0.4859, 0.6497, 0.8957], ["S", "2i", 0.1393, 0.7075, 0.5748], ["S", "2i", 0.2546, 0.8729, 0.3174], ["S", "2i", 0.2896, 0.179, 0.6165], ["S", "2i", 0.4, 0.3418, 0.3631], ["I", "1a", 0, 0, 0]], "relaxed_in": "r²SCAN+rVV10", "starting_structure": "a measured one from the Crystallography Open Database"}, "ground_state": {"method": "r²SCAN+rVV10", "program": "dft", "energy_above_hull_meV_per_atom": 189, "magnetic_order": "none"}, "notes_on_the_results": {"notes": ["By Löwdin's projections, I's p orbital along the axis of Vzz holds 1.92 electrons, and the two across it 1.89 each on average. These counts move charge from anions to cations, so they compare only between sites with like neighbours, and to about 0.03 electron. In our tests an imbalance of under 0.2 electron followed the gradient poorly.", "At C1, C2, C3, C4, C5, C6, C7, C8, C9, H1, H2, H3, H4, H5, H6, H7, H8, S1, S2, S3 and S4, a coarser mesh of k-points may change the gradient by up to a quarter, or by 0.04 × 10²¹ V/m² where it is small.", "Where the asymmetry is near 1, Vzz's sign and axis say little.", "The remaining notes are on the crystal's structure and ground state.", "The ground state's Fermi level lies about 0.9 eV above a gap of about 0.6 eV, with 3 electrons between them for every 43 atoms, and about 0.3 eV below a gap of about 1.4 eV, with 1 hole between them for every 43 atoms."]}, "run_times": {"this_property": ["r²SCAN+rVV10 single point with electric field gradients, 2 runs (43 atoms): 34 s (126 k-points) and 45 s (224 k-points) on 16 vCPUs.", "r²SCAN+rVV10 single point (43 atoms, 192 k-points): 71 s on 16 vCPUs (AMD EPYC).", "Together these used 40 vCPU-minutes."]}}